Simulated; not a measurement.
{"material": "rutile TiO₂ with 1 Zn for Ti and 2 interstitial H in 16 formula units, in the lowest arrangement found, stress-free", "wanted": "its permittivity, soft modes and gap, as a capacitor's dielectric", "series": ["rutile TiO₂ with 1 M for Ti and 2 interstitial H in 16 formula units, in the lowest arrangement found, stress-free: M changes", "rutile TiO₂ with 1 Zn for Ti in 16 formula units, made neutral, in the lowest arrangement found, stress-free: what makes it neutral changes", "rutile TiO₂ with n times 1 Zn for Ti and 2 interstitial H, in the lowest arrangement found, stress-free: the share changes"], "method": "Plane-wave PAW DFT in VASP 6.6.1 (a patched build, r10 and r13), at 0 K and without spin, in a neutral periodic cell, Ti₁₅ZnH₂O₃₂. It has a cutoff of 600 eV, mostly the GW potentials, a correction for Pulay stress, and 8 k-points, moved a quarter of a step off Γ. The learned potential PET-MAD relaxed all 294 distinct arrangements of the added and missing atoms. It then searched for distortions from 222 shaken starts, and PBEsol relaxed its lowest 6 minima and went on from the lowest. The arrangements had two searches, of which the second and longer favoured symmetric ones, and replaced the first only if PBEsol put it 3 meV per formula unit lower. Each functional relaxed the atoms and the lattice itself, and went on downhill wherever a vibration at Γ was unstable, alone or with a strain, whose stiffness was taken from the learned potential. So only distortions with this cell's period were tried. Force constants are by central differences: along all 147 directions in PBEsol, and along the soft and polar ones (19 in r²SCAN+rVV10 and 18 in the LDA) in the others, with PBEsol's between the rest. Optical permittivities and Born charges are by perturbation theory, which VASP doesn't have for meta-GGAs. So each permittivity that is labelled r²SCAN+rVV10 has that functional's structure and forces, but PBEsol's optical part and Born charges on that structure. For fields of 1 MV/cm, the atoms are relaxed at fixed strain under the field's forces on their zero-field Born charges, with the symmetry that the field leaves. Gaps are on a finer mesh through Γ. A hybrid's is for the r²SCAN+rVV10 structure, as PBEsol's gap there plus the hybrid's change from it on a coarse mesh. The dielectric-dependent hybrid is PBE0 with its share of exact exchange set to 1 over PBEsol's mean optical permittivity there. In r²SCAN+rVV10 the force on an atom of Zn has a numerical ripple as it crosses the real-space grid. That was measured by sliding the whole crystal rigidly, at one k-point, and taken off the force constants, though some of it remains in the structure and in the values in a field. ", "definitions": "Permittivities are relative and at fixed strain, for one domain with classical ions at 0 K, and have no part from moving walls, hopping defects or carriers. a, b and c are the conventional axes of the ideal rutile structure, as this cell deforms them. Where it shears them, values along a, b and c are along the three perpendicular directions that lie nearest to them. A mean is a third of the trace. A numerical range is for every force constant being 0.1 eV/Å² stiffer or softer, and a permittivity is given as over a value where a direction that carries a dipole is too flat to resolve. The permittivity between two fields is the change in electric displacement over the change in field, each applied to the relaxed cell. An axis's soft mode is the lowest transverse vibration that gives at least a tenth of the ions' permittivity along it, or else the one that gives most. Where several give about a tenth, a slight change in the forces can change which that is. A negative frequency is an imaginary one. A polar distortion is one that allows a polarisation which the ions on their ideal sites wouldn't, and may be only a dopant's off-centring. Shifts are from the nearest ideal sites, less the anions' mean shift. Their polarisation has no part from the electrons, and includes that of the atoms that move around a dopant or vacancy, which isn't ferroelectricity. Space groups hold within 0.012 Å, and coordinations are Hoppe's effective ones. A cell's framework is the bonds of the cations on Ti's sites, up to 1.3 times each one's mean length. The cell counts as its phase while it keeps most of the ideal framework's bonds, gains few others, and keeps roughly its shape, so it may be tilted, distorted, or rebuilt around a dopant.", "known_errors": ["Against measurements, where the first method is judged by marks that were set beforehand. In these checks alone, a cell with any polar distortion counts as having a 1/ε of 0, since none of the measured crystals is ferroelectric.", "1/ε of rutile, anatase, SnO₂ and GeO₂ at room temperature, in r²SCAN+rVV10, PBEsol and the LDA: 7 values are off by a mean 27%, 31% and 21%, or with signs −23%, −31% and −19% (mark 20%). That misses.", "1/ε of rutile, titanates and BaZrO₃ under 50 K, in r²SCAN+rVV10, PBEsol and the LDA: 6 values are off by a mean 32%, 49% and 31%, or with signs −27%, −49% and −2.7% (mark 20%). That misses.", "1/ε between undoped oxides or their axes, in r²SCAN+rVV10, PBEsol and the LDA: 20 changes are off by 23%, 24% and 26% of their mean size (mark 50%); the sign is right in 20, 20 and 20 of 20 (mark 80%). That passes. Scored again afterwards, with each polar cell's own permittivity: 20 changes are off by 24%, 26% and 26% of their mean size; the sign is right in 20, 19 and 20 of 20.", "1/ε with doping or alloying, in rutile, perovskites and MgO, where Al in rutile has only a sign, in r²SCAN+rVV10, PBEsol and the LDA: 7 changes are off by 132%, 122% and 136% of their mean size (mark 50%); the sign is right in 8, 5 and 7 of 10 (mark 80%). That misses. Scored again afterwards, with each polar cell's own permittivity: 7 changes are off by 62%, 72% and 63% of their mean size; the sign is right in 8, 6 and 7 of 10.", "SrTiO₃'s permittivity between ±1 MV/cm at room temperature, from a fit that is probably extrapolated, and which of two directions in rutile a field lowers more, in r²SCAN+rVV10, PBEsol and the LDA: 1 value is off by 39%, 54% and 17%, or with signs 39%, 54% and 17% (mark 30%); the sign is right in 1, 1 and 1 of 1 (mark 100%). That misses.", "Undoped oxides' soft modes at room temperature, in r²SCAN+rVV10, PBEsol and the LDA: 11 values are off by a mean 17%, 27% and 15%, or with signs −14%, −27% and −9% (mark 15%). That misses.", "Undoped oxides' lattice constants at room temperature, in r²SCAN+rVV10, PBEsol and the LDA: 12 values are off by a mean 0.2%, 0.3% and 1.2%, or with signs −0.2%, −0.3% and −1.2% (mark 0.5%). That passes.", "Undoped oxides' optical permittivity, which for the first method is PBEsol's on its structure, in r²SCAN+rVV10, PBEsol and the LDA: 7 values are off by a mean 15%, 16% and 15%, or with signs 15%, 16% and 15% (mark 10%). That misses.", "Undoped oxides' gaps, mostly optical ones, in HSE06, the dielectric-dependent hybrid, r²SCAN+rVV10, PBEsol and the LDA: 18 values are off by a mean 8%, 6%, 29%, 42% and 40%, or with signs −2.6%, 3.0%, −29%, −42% and −40% (mark 10%); 11 changes are off by 38%, 20%, 38%, 48% and 43% of their mean size (mark 50%); the sign is right in 10, 11, 10, 9 and 10 of 11 (mark 80%). That passes.", "Undoped rutile TiO₂ is much too soft here. Its permittivity in r²SCAN+rVV10 is about 270 along a and 440 along c, against a measured 90 and 167 at room temperature, and 115 and 251 at 4 K (Samara and Peercy). So it probably turns polar too readily with strain or dopants. In PBEsol even the stress-free crystal distorts, by its vibration at (½, ½, ¼), which the real one doesn't.", "A ferroelectric cell's permittivity is that of one frozen domain. So a dopant or strain that makes it more polar can lower it here, and yet raise it at room temperature, by bringing the Curie point nearer. No such permittivity has a check against measurements.", "A finer k-mesh moved a soft mode's force constant by up to 0.1 eV/Å² in rutile, anatase and SrTiO₃, which is about 3% of a permittivity of 100, and 30% of one of 1,000. Equivalent axes can differ by as much. Four cases were repeated whole on finer meshes, which moved their gaps by under 1%.", "In the first 63 repeats in Quantum ESPRESSO, with other potentials, PBEsol's 1/ε differed by a median 3%. Soft crystals differed more: KTaO₃'s permittivity was about 330 here and 2,500 there, and BaO's 109 and 75.", "A doped cell is one arrangement, and not an average over them. So the arrangement, and the cell's shape, can decide the sign of a change, and of a trend with the share.", "The learned potential slightly favours polar forms. Of the first 135 cells that were searched again from another seed, two ended lower, by 1 and 4 meV per formula unit. "], "doubts": ["Some of these results are doubtful; see the notes after them."], "static_permittivity_along_a_b_c": {"r²SCAN+rVV10": [146, 117, 358], "PBEsol": [185, 136, 590], "LDA": [113, 87.6, 212]}, "mean_static_permittivity": {"r²SCAN+rVV10": 207, "PBEsol": 305, "LDA": 138}, "principal_static_permittivities": {"r²SCAN+rVV10": [109, 153, 359], "PBEsol": [124, 193, 600], "LDA": [86.7, 113, 213]}, "optical_permittivity_along_a_b_c": {"PBEsol on the r²SCAN+rVV10 structure": [6.84, 6.77, 8.07], "PBEsol": [6.8, 6.73, 8.04], "LDA": [6.97, 6.87, 8.13]}, "along c (the most polarisable axis in PBEsol)": {"static_permittivity's_numerical_range": {"r²SCAN+rVV10": [304, 452], "PBEsol": [455, 950], "LDA": [199, 228]}, "permittivity_between_fields_of_±1_MV_per_cm": {"r²SCAN+rVV10": 207, "PBEsol": 263, "LDA": 180}, "polarisation_gained_in_each_field_uC_per_cm2": {"r²SCAN+rVV10": [18.26, 18.26], "PBEsol": [26.43, 20.01], "LDA": [15.83, 15.83]}, "energy_stored_in_each_field_J_per_cm3": {"r²SCAN+rVV10": [7.81, 7.81], "PBEsol": [8.68, 8.64], "LDA": [7.37, 7.37]}}, "soft_mode_along_a_b_c_per_cm": {"r²SCAN+rVV10": [66, 131, 44], "PBEsol": [58, 58, 37], "LDA": [141, 179, 71]}, "its_share_of_the_ions'_permittivity": {"r²SCAN+rVV10": [0.28, 0.15, 0.49], "PBEsol": [0.39, 0.11, 0.62], "LDA": [0.2, 0.37, 0.19]}, "the_cell's_lowest_and_highest_optical_vibration_per_cm": {"PBEsol": [36, 3234]}, "gap_eV": {"r²SCAN+rVV10": 2.42, "PBEsol": 2.08, "LDA": 2.08, "HSE06": 3.61, "dielectric-dependent hybrid": 3.31}, "dielectric-dependent_hybrid's_share_of_exact_exchange": 0.138, "space_group": {"r²SCAN+rVV10": "P-1", "PBEsol": "P1, with a polar distortion", "LDA": "P-1"}, "a_b_c_A": {"r²SCAN+rVV10": [4.675, 4.549, 2.957], "PBEsol": [4.684, 4.552, 2.947], "LDA": [4.651, 4.491, 2.924]}, "angles_deg": {"r²SCAN+rVV10": [90.1, 89.9, 89.4], "PBEsol": [90.1, 89.9, 89.4], "LDA": [90.1, 89.9, 89.4]}, "volume_per_formula_unit_A3": {"r²SCAN+rVV10": 31.43, "PBEsol": 31.42, "LDA": 30.54}, "mean_polar_shift_of_Ti_along_a_b_c_A": {"r²SCAN+rVV10": [0.0, 0.0, 0.0], "PBEsol": [-0.001, 0.0, -0.009], "LDA": [0.0, 0.0, 0.0]}, "polarisation_of_the_ions'_shifts_by_formal_charges_uC_per_cm2": {"r²SCAN+rVV10": 0.0, "PBEsol": 1.7, "LDA": 0.0}, "what_explains_them_in_r²SCAN+rVV10": {"by_element": {"Ti": {"mean_bond_A": 1.949, "shortest_bond_A": 1.823, "coordination": 5.8, "largest_shift_A": 0.19, "mean_PBEsol_born_charge_along_a_b_c_e": [5.98, 5.81, 7.27]}, "Zn": {"mean_bond_A": 2.058, "shortest_bond_A": 2.039, "coordination": 6.0, "largest_shift_A": 0.0, "mean_PBEsol_born_charge_along_a_b_c_e": [2.59, 2.72, 2.75]}, "O": {"largest_shift_A": 0.28, "mean_PBEsol_born_charge_along_a_b_c_e": [-2.92, -2.86, -3.52]}, "H": {"mean_bond_A": 0.979, "shortest_bond_A": 0.979, "coordination": 1.0, "largest_shift_A": 0.26, "mean_PBEsol_born_charge_along_a_b_c_e": [0.6, 0.76, 0.47]}}, "framework's_bonds": {"ideal": 96, "lost": 0, "new": 0}, "valence_edge": {"over_the_mean_potential_at_the_oxygen_cores_eV": 122.65, "elements'_shares": {"O": 0.97}}, "conduction_edge": {"over_the_mean_potential_at_the_oxygen_cores_eV": 125.07, "elements'_shares": {"Ti": 0.95, "O": 0.05}}}, "changes": {"from": "rutile TiO₂, stress-free", "1000 over the mean static permittivity": {"r²SCAN+rVV10": 1.7, "PBEsol": 1.2, "LDA": 3.2, "methods_agree_on_the_sign": "yes"}, "the permittivity between fields of ±1 MV/cm along the most polarisable axis": {"r²SCAN+rVV10": -97.0, "PBEsol": -152.0, "LDA": -92.0, "methods_agree_on_the_sign": "yes"}, "the gap, in eV": {"r²SCAN+rVV10": 0.21, "PBEsol": 0.21, "LDA": 0.24, "HSE06": 0.21, "dielectric-dependent hybrid": 0.31, "methods_agree_on_the_sign": "yes"}}, "r²SCAN+rVV10_structure": {"cell_A": [[4.702, 4.567, 5.912], [4.694, 4.577, -5.914], [-4.655, 4.53, -5.92]], "fractional_positions": {"Ti": "0.1328 0.3725 0.0070; 0.9990 0.9905 0.0107; 0.3750 0.1250 0.0000; 0.1438 0.8787 0.5098; 0.0019 0.5214 0.4846; 0.3750 0.6250 0.5000; 0.2452 0.2403 0.5089; 0.6062 0.3713 0.4902; 0.5048 0.0097 0.4911; 0.2385 0.7591 0.9876; 0.6172 0.8775 0.9930; 0.5115 0.4909 0.0124; 0.8750 0.6250 0.0000; 0.7510 0.2595 0.9893; 0.7481 0.7286 0.5154", "Zn": "0.8750 0.1250 0.5000", "O": "0.1133 0.0902 0.5105; 0.2285 0.2830 0.6957; 0.4786 0.0313 0.6974; 0.0205 0.4681 0.3045; 0.1034 0.5919 0.0124; 0.2714 0.2187 0.3026; 0.1426 0.1621 0.9815; 0.3532 0.3426 0.0100; 0.6074 0.0879 0.0185; 0.0250 0.9621 0.8136; 0.2658 0.7218 0.8005; 0.1494 0.6598 0.4891; 0.3547 0.8422 0.5101; 0.5208 0.4697 0.8009; 0.2292 0.7803 0.1991; 0.3953 0.4078 0.4899; 0.6006 0.5902 0.5109; 0.7723 0.2161 0.8044; 0.4842 0.5282 0.1995; 0.6367 0.1598 0.4895; 0.8672 0.3424 0.5394; 0.7250 0.2879 0.1864; 0.9777 0.0339 0.1956; 0.7295 0.7819 0.6955; 0.9802 0.5364 0.6959; 0.5215 0.9670 0.3043; 0.3968 0.9074 0.9900; 0.7698 0.7136 0.3041; 0.6466 0.6581 0.9876; 0.8531 0.8406 0.0125; 0.8969 0.4094 0.9875; 0.8828 0.9076 0.4606", "H": "0.9534 0.2726 0.6898; 0.7966 0.9774 0.3102"}}, "notes_on_the_results": {"doubts": ["In PBEsol a vibration that carries a dipole is so soft that the static permittivity along c (the most polarisable axis in PBEsol) is uncertain by more than 20%.", "The functionals differ more than twofold on the static permittivity along c (the most polarisable axis in PBEsol).", "The cell has a polar distortion in PBEsol but not in r²SCAN+rVV10 and the LDA, so their static permittivities lie on opposite sides of a polar instability.", "In PBEsol a field of 1 MV/cm seems to switch the cell to another polarisation or form, which may even lie slightly lower, so the permittivity between the fields includes that jump, and may not be reversible.", "In PBEsol the cell is polar, so its permittivity may be a frozen ferroelectric's, and far from that at room temperature."]}, "run_times": ["a search with the learned potential PET-MAD, 2 runs (50 atoms): 337 to 455 s each on 16 vCPUs (Intel Xeon).", "a search with the learned potential PET-MAD, 2 runs (50 atoms): 566 to 620 s each on 32 vCPUs (AMD EPYC, Intel Xeon).", "PBEsol relaxation in VASP, 15 runs (50 atoms): 254 to 1,328 s each on 32 vCPUs (AMD EPYC, Intel Xeon).", "PBEsol forces on displaced atoms in VASP, 38 runs (50 atoms): 1,186 to 2,909 s each on 32 vCPUs (AMD EPYC, Intel Xeon).", "r²SCAN+rVV10 relaxation in VASP, 4 runs (50 atoms): 926 to 2,586 s each on 32 vCPUs (AMD EPYC, Intel Xeon).", "PBEsol permittivity and Born charges by perturbation theory in VASP, 3 runs (50 atoms): 2,860 to 4,300 s each on 32 vCPUs (AMD EPYC).", "r²SCAN+rVV10 forces on displaced atoms in VASP, 21 runs (50 atoms): 1,069 to 2,362 s each on 32 vCPUs (AMD EPYC, Intel Xeon).", "r²SCAN+rVV10 forces on a crystal that slides across the grid in VASP, 4 runs (50 atoms): 568 to 3,941 s each on 16 vCPUs (AMD EPYC, Intel Xeon).", "r²SCAN+rVV10 relaxation under constant forces in VASP, 3 runs (50 atoms): 1,453 to 2,651 s each on 32 vCPUs (Intel Xeon).", "r²SCAN+rVV10 levels on a fine mesh in VASP (50 atoms): 1,663 s on 32 vCPUs (AMD EPYC).", "PBEsol relaxation under constant forces in VASP, 4 runs (50 atoms): 672 to 1,389 s each on 32 vCPUs (AMD EPYC, Intel Xeon).", "PBEsol levels on a fine mesh in VASP, 3 runs (50 atoms): 544 to 1,011 s each on 32 vCPUs (AMD EPYC, Intel Xeon).", "LDA relaxation in VASP, 2 runs (50 atoms): 320 to 905 s each on 32 vCPUs (Intel Xeon).", "LDA forces on displaced atoms in VASP, 10 runs (50 atoms): 158 to 2,502 s each on 32 vCPUs (AMD EPYC, Intel Xeon).", "LDA permittivity and Born charges by perturbation theory in VASP (50 atoms): 2,369 s on 32 vCPUs (AMD EPYC).", "LDA relaxation under constant forces in VASP, 2 runs (50 atoms): 385 to 1,311 s each on 32 vCPUs (AMD EPYC).", "LDA levels on a fine mesh in VASP (50 atoms): 863 s on 32 vCPUs (AMD EPYC).", "HSE06 single point in VASP, 2 runs (50 atoms): 1,230 to 1,344 s each on 32 vCPUs (AMD EPYC).", "dielectric-dependent hybrid single point in VASP (50 atoms): 1,757 s on 32 vCPUs (Intel Xeon)."]}